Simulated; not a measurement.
{"formula": "LiSiF5", "space_group": "C2/c", "property": "effective masses", "method": {"name": "r²SCAN without spin–orbit coupling or phonons, as the bare bands' conductivity masses, averaged over each edge's carriers at 300 K", "program": "The DFT code and BoltzTraP2 26.3.1", "known_error": "We have no test on bands as narrow as its holes', whose masses depend strongly on the functional, and whose real carriers often hop as small polarons, while in our tests the electrons' masses of 12 semiconductors were 8% off HSE06's."}, "notes": ["A carrier's mass is the harmonic mean over directions.", "The distance to the next band is the least at one k-point, among the states within 0.1 eV of the edge.", "A density-of-states mass gives the effective density of states at 300 K, and can lie under the conductivity mass where a band isn't parabolic.", "The remaining notes are on the crystal's structure and ground state.", "The gap of a halide in r²SCAN is typically 25 to 35% too narrow, by our tests."], "structure": {"cell": {"a": 6.568, "b": 8.472, "c": 6.81, "beta": 112.83}, "sites": [["Li", "4e", 0, 0.326, 0.25], ["Si", "4a", 0, 0, 0], ["F", "4e", 0, 0.9361, 0.25], ["F", "8f", 0.0887, 0.1769, 0.098], ["F", "8f", 0.2404, 0.4397, 0.427]], "relaxed_in": "r²SCAN", "starting_structure": "a calculated one from the Alexandria database"}, "values": {"electron_mass_mₑ": 0.68, "electron_masses_by_direction_mₑ": {"at 15° from c": 0.64, "at 15° from the normal to the bc plane": 0.68, "along b": 0.71}, "electron_density_of_states_mass_mₑ": 0.67, "effective_density_of_conduction_states_at_300_K_per_cm3": 1.4e+19, "conduction_bottom_at": "Γ", "distance_to_the_next_conduction_band_eV": 2.99, "hole_mass_mₑ": 19, "hole_masses_by_direction_mₑ": {"along b": 15, "at 15° from the normal to the bc plane": 16, "at 15° from c": 40}, "hole_density_of_states_mass_mₑ": 15, "effective_density_of_valence_states_at_300_K_per_cm3": 1.5e+21, "valence_top_at": "Γ", "distance_to_the_next_valence_band_eV": 0.0}, "ground_state": {"method": "r²SCAN", "program": "dft", "energy_above_hull_meV_per_atom": 39, "magnetic_order": "none"}, "run_times": {"this_property": ["r²SCAN single point with band energies, 5 runs (14 atoms, 63 k-points): from 7 s (bands at 93 k-points) to 11 s (bands at 320 k-points) on 16 vCPUs (Intel Xeon), summing to 42 s.", "BoltzTraP2, band interpolation and Boltzmann transport (14 atoms, 3 bands, 344 irreducible k-points): 4 s on 4 vCPUs (AMD EPYC).", "Together these used 11 vCPU-minutes."]}}